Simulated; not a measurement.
{"formula": "Ta2O5", "space_group": "C2/c", "property": "point defect", "of": {"defect": "interstitial As"}, "method": {"name": "r²SCAN supercell at one k-point, searched from several starting structures in PBEsol, corrected for its size, and set against HSE06's band edges, with the energies of the states that are stable or nearly so from a larger supercell of 168 atoms", "program": "VASP 6.6.1, with our DFT code for the band edges and the permittivity, and pydefect 0.10.1 for the correction", "known_error": "This sort of defect wasn't checked systematically, but donors' levels deeper than 0.1 eV were 0.4 eV from measured ones on average, and anion vacancies' 0.6 eV; formation energies were 0.5 eV off for Schottky and Frenkel pairs, nearly all in halides, and a like calculation of neutral oxygen vacancies was 0.8 eV off; those tests had no larger supercell."}, "notes": ["Charges from +5 to −3 were calculated, in a supercell of 70 atoms whose images lie 9.7 Å apart. There, at one mean-value k-point, away from Γ, VASP relaxed 66 defect structures with PBEsol, and then, with r²SCAN, the best at each charge that the defect held. A relaxation stops, often at its first step in the second functional, once it is predicted to gain under 4 meV more in the first or 8 meV in the second, and that gain is counted. One that runs out of steps may have up to 50 meV left. The size correction (after Kumagai and Oba) uses a static permittivity of 20 to 47 by axis.", "The remaining notes are on the crystal's structure and ground state.", "In a wide-gap oxide of Ti, V, Nb, Ta, Mo or W, the gap in r²SCAN is typically 0 to 15% below the measured edge of absorption, by our tests."], "caution": "Some of these results are doubtful; see the notes after them.", "structure": {"cell": {"a": 12.82, "b": 4.867, "c": 5.534, "beta": 103.83}, "sites": [["Ta", "8f", 0.1403, 0.2463, 0.2653], ["O", "4e", 0, 0.1032, 0.25], ["O", "8f", 0.1103, 0.4452, 0.975], ["O", "8f", 0.2049, 0.0707, 0.6276]], "relaxed_in": "r²SCAN", "starting_structure": "a calculated one from the Open Quantum Materials Database"}, "values": {"host_band_gap_eV": 4.69, "stable_charges": [5, 3, -1], "further_charges_may_be_stable": true, "transition_levels": [{"charges": "+5/+3", "above_valence_band_eV": 2.68, "below_conduction_band_eV": 2.02}, {"charges": "+3/-1", "above_valence_band_eV": 3.6, "below_conduction_band_eV": 1.09}], "formation_energy_with_fermi_level_at_valence_band_top_eV": {"+5": -11.11, "+4": -7.88, "+3": -5.76, "+2": -1.75, "+1": 1.48, "0": 5.18, "-1": 8.65, "-2": 13.48, "-3": 18.39}, "formation_energy_with_fermi_level_in_mid_gap_eV": 0.62, "growth_for_these_energies": {"favours_the_defect": "most", "chemical_potentials_from_elements_at_0_K_eV": {"As": 0.0}, "in_equilibrium_with": ["elemental As"]}, "capture_of_a_carrier": {"charge_before": -1, "captures": "hole", "zero_phonon_line_eV": 3.48, "relaxation_energy_eV": 0.8, "mean_phonon_energy_meV": 61, "huang_rhys_factor": 13.0, "classical_barrier_to_nonradiative_capture_eV": 2.25, "emission_peak_if_radiative_eV": 2.68, "emission_width_at_300_K_eV": 0.57}}, "ground_state": {"method": "r²SCAN", "program": "our DFT code", "energy_above_hull_meV_per_atom": 0, "magnetic_order": "none"}, "notes_on_the_results": {"notes": ["Aligned by the mean electrostatic potential, HSE06's valence-band top lies 0.72 eV below r²SCAN's, and its conduction-band bottom 0.33 eV above r²SCAN's, whose gap is 3.64 eV with the supercell's settings. These values leave out spin–orbit coupling, which narrows the ground state's gap by 0.04 eV. Unless it is said below, a deep level stays put while those edges move, so its depth changes by that edge's shift.", "With r²SCAN, VASP also relaxed the states that are stable or nearly so in a larger supercell, of 168 atoms whose images lie 12.8 Å apart, and corrected them likewise. That changed their energies by +0.37 eV at +5, +0.20 eV at +4, +0.05 eV at +3, −0.04 eV at +2, −0.05 eV at +1, −0.05 eV at 0, −0.04 eV at −1 and −0.05 eV at −2. The results include those changes, while the structures, the relaxation that follows a capture and any other state's energy are the first cell's. Counting from the valence-band top, the first cell alone gave (+5/+3) at 2.84 eV; (+3/−1) at 3.62 eV. A still larger cell might move (+5/+3) and the formation energy by up to as much again, either way.", "The level (+5/+3) takes more than one electron at once (negative U), and there the charge +4 lies 0.55 eV higher. The level (+3/−1) takes more than one electron at once (negative U), and there the charge +2 lies 0.41 eV higher, +1 lies 0.03 eV higher and 0 lies 0.13 eV higher.", "At a charge of −1, it has 2 O at 2.02 to 2.05 Å. At a charge of +3, it has 5 O at 1.90 to 2.23 Å. At a charge of +5, it has 6 O at 1.79 to 1.94 Å.", "At a charge of +1 it or the atoms near it can rearrange, but the best such structure that was found misses being stable by 0.03 eV where it comes nearest: it has 3 O at 1.96 to 2.34 Å.", "At a charge of −1 the defect can capture a hole from the valence-band top, which frees 3.48 eV. The atoms then move, by 2.0 amu^½ Å in mass-weighted distance, and give 0.80 eV to phonons, so the emission peaks at 2.68 eV. Of that relaxation, 0.31 eV is the correction for the cell's size, mostly for the ions' polarisation beyond it. The motion and its forces are only those within the cell. By the forces that set off that motion, the phonons' mean energy is 61 meV, and so the Huang–Rhys factor is 13. That makes the band 0.52 eV wide at half its height in the cold, and 0.57 eV at 300 K. The two states' parabolas cross 2.3 eV up, which is the classical barrier to capture without light. Any error in HSE06's gap passes into these energies. This capture is at the level (0/−1), 3.48 eV above the valence-band top and 1.22 eV below the conduction-band bottom. That isn't among the levels above, since the state at a charge of 0 misses being stable by 0.13 eV where it comes nearest. In that state, with one unpaired electron and 44% of the atoms' spin on one As, it has 2 O at 1.97 to 2.07 Å. Stiff modes rule the phonons' mean energy, so the Huang–Rhys factor is a lower bound. The hole is taken from its band's edge, though by this method it first traps itself in this crystal, by 0.51 eV, which would lower the zero-phonon line by as much. In our tests in GaN, this method's emission peaks were 0.15 to 0.9 eV too low.", "At a charge of +5 the correction for the cell's size is 2.2 eV. It takes the charge as a point, and hasn't been tested here at so high a charge, so what rests on that state is less sure than usual.", "With the Fermi level less than 2.22 eV above the valence-band top its energy is below zero, so it would form until it had pushed the Fermi level back.", "At a charge of −2, where it isn't stable, the last carriers may be the band's own, which only so small a cell holds near the defect. The size correction reaches 2.2 eV in the first supercell, so the energy at a charge of +5 and +4 is less sure. Each charge's spin was chosen at a k-point that splits degenerate levels, and in PBEsol unless another came close there, so a higher one may be the true one. Only its likeliest places were calculated, so a lower one may have been missed. Only the nearest neighbours are listed, so longer bonds may be left out. In such a compound of Ta, HSE06's gap may be too wide as well as too narrow, and the levels' depths err with it. The edges' error also passes into the formation energies of charged states, and of those with a shallow or localised carrier.", "The functionals r²SCAN and HSE06 agree that this defect can turn positive (a donor level) or negative (an acceptor level), and that it is stable at a charge of +5, +3 and −1. A level counts here however deep it is, and needn't dope the crystal. Further charges may be stable in each. Of the levels that can be compared, (+5/+3) differs most: r²SCAN and HSE06 put it 57% and 58% of the way up their gaps, and differ by 1% of the gap. These results aren't independent: the hybrid starts from r²SCAN's structures and spins and tries no other charge, and r²SCAN takes HSE06's band edges. The defect wasn't calculated in DD-RSH-CAM.", "Across a series of dopants between the atoms in this crystal, r²SCAN, HSE06 and DD-RSH-CAM mostly agree on the trend of the levels that all three give as values. Among 7 dopants, 13 pairs of those levels have the same charges and lie at least 5% of the gap apart in some functional, and all three put 11 of these pairs in the same order. That leaves out any level that one of them doesn't settle, on which they may agree less. On whether a dopant can turn positive, negative, both or neither anywhere in the gap, they agree for 6 of the 6 whose stable charges all three give."]}, "run_times": {"this_property": ["Our DFT code, r²SCAN single point (14 atoms, 60 k-points): 4 s on 4 vCPUs (AMD EPYC).", "Our DFT code, HSE06 single point with band energies (14 atoms, 36 k-points, bands at 7 k-points): 61 s on 16 vCPUs (AMD EPYC).", "Our DFT code, r²SCAN single point with band energies (14 atoms, 120 k-points, bands at 4 k-points): 8 s on 4 vCPUs (AMD EPYC).", "Our DFT code, r²SCAN DFPT Γ-point phonons, permittivity and Born charges with their ground state (14 atoms, 60 k-points, further k-points of its own for the field's response): 23 s on 16 vCPUs (AMD EPYC).", "pydefect, finite-size charge corrections, 78 runs: 1 to 3 s each on 4 vCPUs, summing to 2.7 min.", "Its runs, timed or not, include those on the perfect crystal, and any on an element, but not those behind its hull of competing phases."]}}